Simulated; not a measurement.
{"formula": "Sb3SeBr7", "space_group": "P3m1", "property": "effective masses", "method": {"name": "r²SCAN+rVV10 without spin–orbit coupling or phonons, as the bare bands' conductivity masses, averaged over each edge's carriers at 300 K", "program": "The DFT code and BoltzTraP2 26.3.1", "known_error": "In our tests against HSE06 with spin–orbit coupling, r²SCAN's mean masses were 8% off for the electrons of 12 semiconductors and 13% off for the holes of nine, which were mostly too light."}, "notes": ["A carrier's mass is the harmonic mean over directions.", "The distance to the next band is the least at one k-point, among the states within 0.1 eV of the edge.", "Spin–orbit coupling on its heavy atoms can change the masses markedly.", "The remaining notes are on the crystal's structure and ground state.", "The gap of a halide in r²SCAN+rVV10 is typically 25 to 35% too narrow, by our tests.", "With spin–orbit coupling a gap in r²SCAN+rVV10 is usually too narrow, so it needn't be nearer the real one than the gap without."], "caution": "The crystal's structure or ground state is in some doubt; see the notes after the results.", "structure": {"cell": {"a": 8.016, "c": 6.372}, "sites": [["Sb", "3d", 0.1624, 0.8376, 0], ["Se", "1a", 0, 0, 0.2471], ["Br", "1b", "1/3", "2/3", 0.7103], ["Br", "3d", 0.5026, 0.4974, 0.2485], ["Br", "3d", 0.8347, 0.1653, 0.7391]], "relaxed_in": "r²SCAN+rVV10", "starting_structure": "a calculated one, made by putting other elements into a structure from the Materials Project or the Crystallography Open Database and relaxing it with the learned potential PET-OMat"}, "values": {"electron_mass_mₑ": 0.45, "electron_masses_by_direction_mₑ": {"in the ab plane": 0.31, "along c": 3.7}, "electron_density_of_states_mass_mₑ": 0.64, "effective_density_of_conduction_states_at_300_K_per_cm3": 1.3e+19, "conduction_bottom_at": "A", "distance_to_the_next_conduction_band_eV": 0.51, "hole_mass_mₑ": 2.6, "hole_masses_by_direction_mₑ": {"in the ab plane": 2.0, "along c": 8.4}, "hole_density_of_states_mass_mₑ": 8.0, "effective_density_of_valence_states_at_300_K_per_cm3": 5.7e+20, "valence_top_at": "K", "distance_to_the_next_valence_band_eV": 0.12}, "ground_state": {"method": "r²SCAN+rVV10", "program": "dft", "energy_above_hull_meV_per_atom": 32, "magnetic_order": "none"}, "notes_on_the_results": {"notes": ["The remaining notes are on the crystal's structure and ground state.", "Another structure of this formula, one from Alexandria in space group Cm, lies 5 meV per atom below the crystal."]}, "run_times": {"this_property": ["r²SCAN+rVV10 single point with band energies (11 atoms, 36 k-points, bands at 26 k-points): 14 s on 4 vCPUs (Intel Xeon).", "r²SCAN+rVV10 single point with band energies, 4 runs (11 atoms, 36 k-points): from 17 s (bands at 174 k-points) to 55 s (bands at 320 k-points) on 16 vCPUs (Intel Xeon), summing to 2.1 min.", "BoltzTraP2, band interpolation and Boltzmann transport (11 atoms, 4 bands, 412 irreducible k-points): 3 s on 4 vCPUs (AMD EPYC).", "Together these used 34 vCPU-minutes."]}}